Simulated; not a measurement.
{"formula": "YPb2", "space_group": "Cmcm", "property": "orbital make-up of the electronic states", "method": {"name": "r²SCAN, with Löwdin's projections of the states", "program": "our DFT code", "known_error": "In our tests on 61 crystals, our DFT code and VASP agreed within 0.05 eV on a centre and 1 point on a share nine times in ten, but another choice of orbitals often changes a share by 10 to 60% of itself, and typically moves a centre by 0.1 eV, or by 0.3 for an early metal's d and 0.7 for a metal's p."}, "notes": ["Our DFT code projects the states on free atoms' orbitals, made orthogonal by Löwdin's method, and our own script averages over energy, so counts and shares are approximate.", "A shell's centre is the mean energy of the middle 80% of its filled states, over all its element's atoms, and its marks are the means around their 10% and 90% points. Its count includes its share of the bonds, so a formally empty shell has one too.", "Energies are from the Fermi level, and states are counted down to −17 eV. A shell may have gaps between its marks, so its centre is a mean and needn't be a level. Weight in a distant band can pull a mark far out, and the centre too.", "Densities of states are of both spins, and are converged to about 5%, except beside narrow peaks and in dips. Those at the Fermi level are averaged over about 0.1 eV, so beside a steep edge they take in its tail.", "The rest of the states lies in shells that aren't named, such as most elements' outer s, or in no orbital, as between the atoms. Most metals' empty p shells aren't projected on, so their neighbours' counts and shares take in part of that weight.", "The d shell of Y is wide enough to take in part of the neighbours' states, so its weight in the filled states and at the Fermi level can be too high.", "These states are calculated without spin–orbit coupling, which would split Pb 6p."], "caution": "The crystal's structure or ground state is in some doubt; see the notes after the results.", "values": {"filled_shells": {"Y 4d": {"electrons_per_atom": 2.1, "centre_eV": -1.85, "lower_mark_eV": -7.5, "upper_mark_eV": -0.3}, "Pb 6s": {"electrons_per_atom": 1.6, "centre_eV": -8.47, "lower_mark_eV": -10.3, "upper_mark_eV": -4.6}, "Pb 6p": {"electrons_per_atom": 2.6, "centre_eV": -2.2, "lower_mark_eV": -6.5, "upper_mark_eV": -0.6}}, "states_at_the_fermi_level_per_eV_per_atom": 0.45, "mean_states_per_eV_per_atom_in_ranges_from_the_fermi_level": {"−1.5 to 0 eV": 0.69, "−0.3 to 0 eV": 0.55, "0 to 0.3 eV": 0.44, "0 to 1.5 eV": 0.41}, "shares_at_the_fermi_level_percent": {"Pb 6p": 48, "Y 4d": 43, "Pb 6s": 6, "the rest": 3}, "states_at_the_fermi_level_per_eV_per_atom_of_its_element": {"Y 4d": 0.58, "Pb 6s": 0.041, "Pb 6p": 0.33}}, "structure": {"cell": {"a": 4.515, "b": 16.888, "c": 4.49}, "sites": [["Y", "4c", 0, 0.0971, 0.25], ["Pb", "4c", 0, 0.4343, 0.25], ["Pb", "4c", 0, 0.7484, 0.25]], "relaxed_in": "r²SCAN", "starting_structure": "a measured one from the Crystallography Open Database"}, "ground_state": {"method": "r²SCAN", "program": "our DFT code", "energy_above_hull_meV_per_atom": 0, "magnetic_order": "none"}, "notes_on_the_results": {"notes": ["Within 1.5 eV of the Fermi level the density of states, per eV and atom and averaged over about 0.1 eV, is highest (0.79) at −1.20 eV. It stays above half of that from −2.88 to +0.58 eV, which reaches beyond those 1.5 eV. Within 1.5 eV of the Fermi level it is lowest (0.26) at +0.80 eV.", "The remaining notes are on the crystal's structure and ground state.", "Learned potentials relaxed some other structures of this formula and put them higher, and DFT didn't calculate them, so one may still be lower.", "Spin–orbit coupling takes the ground state's density of states at the Fermi level from 0.45 to 0.55 per eV per atom."]}, "run_times": {"this_property": ["Our DFT code, r²SCAN single point with density of states (6 atoms, 8×8×8 k-mesh, 15×15×15 k-mesh for the density of states): 19 s on 16 vCPUs (AMD EPYC)."]}}